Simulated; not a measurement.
{"title": "Diffusion of Sn through NiSi, by Si vacancies", "series": ["Guests in NiSi, on the Si site", "Sn in silicides, on a non-metal's site"], "method": "Plane-wave PAW DFT in our DFT code, in a neutral periodic cell of the ideal crystal, of fixed size, at 0 K, with no zero-point energy or spin–orbit coupling. The learned potential PET-MAD-S 1.6 proposed starting structures, and gives none of the values. r²SCAN relaxed them with quicker settings: a 2×2×2 k-mesh, a smearing of 0.2 eV, coarser grids, larger cores for a host's late metals, and plane waves that fade out around 390 eV. r²SCAN's energies are single points at those structures, on a 6×6×6 mesh (interpolated from a coarser one) with that cutoff at 510 eV and a search for lower electronic and magnetic states, and are extrapolated from a smearing of 0.1 eV to none. PBEsol, RPBE and optB86b-vdW gave single points on the coarse mesh, with spin only where r²SCAN has moments and with those structures stretched to each one's own lattice, and take r²SCAN's correction for the mesh.", "search": "The potential found 19 forms and tried 75 paths between them. r²SCAN then made 16 relaxations, screened the saddles that could matter by single points, and made 8 climbing-image elastic bands, from bent starts. No saddle's vibrations were calculated. The search allows one vacancy, within 4.8 Å of the guest, and at most one host atom on a wrong site, so it leaves out clusters of vacancies. This is diffusion through the perfect lattice, while in a real film grain boundaries are often much faster.", "definitions": "The migration barrier is the highest saddle of the lowest path found on which the guest can travel without end, over the defect's lowest form. The pair has to travel as a whole, so the vacancy must also get round the guest, or leave it and come back. A binding energy is positive where the two attract. The activation energies are the highest saddle over the lone guest on its site, with and without the cost of making the vacancy, and hold at low temperature while few guests are paired. But where a vacancy costs less than the binding energy, most guests on these sites are paired in equilibrium, so the one with equilibrium vacancies counts from the pair, and equals the migration barrier. Clusters aren't allowed for. A guest that prefers another sort of site has to pay that difference too. A removed host atom goes to a reservoir at either of two limits. Each is where the host meets that pure element (face-centred cubic Ni; diamond-cubic Si) or, if that comes first, where the other element's vacancies cost nothing. Each method has its own limits, which are named as in r²SCAN. These are outer bounds, which ignore antisites, the host's other compounds and any that the guest would form. A relaxation volume is by how much the defect would swell the crystal at a fixed shape (which the bulk modulus also assumes), and directions are on the conventional cell's three axes.", "known_errors": "Against measurements, the main method's activation energies with equilibrium vacancies, taken at a pure element's chemical potential or midway between the two and not at these records' narrower limits, were 51% off on average (2.25 eV, and at worst 101% too high, for Mo in MoSi₂) for 10 cases in TiC, ZrC, NbC, NiAl, MoSi₂, TiSi₂, CoSi₂ and TiN, and 9 were too high. That misses our mark for the values. The other functionals erred alike. The cell's size and the search's limits explain a part. The rest, which wasn't tested, is probably that real samples are off stoichiometry, and diffuse by clusters of defects or along boundaries. So diffusion in a real film may be many decades faster. The barrier wasn't checked apart from the other terms. In tests, a final mesh 1.6 times as dense moved 9 barriers by 0.01 eV on average (0.4% of their size, and 0.03 eV at most), and 21 vacancies' formation energies by 0.03 eV on average (1.4% of their size, and 0.13 eV at most). Cells of twice the size moved 14 barriers by 0.09 eV on average (3.0% of their size, and 0.39 eV at most), and 12 vacancies' formation energies by 0.07 eV on average (2.3% of their size, and 0.29 eV at most). VASP in our DFT code's place moved 7 barriers by 0.01 eV on average (0.3% of their size, and 0.02 eV at most), and 4 vacancies' formation energies by 0.01 eV on average (0.3% of their size, and 0.02 eV at most). The search can miss a lower path or form. Of 53 routes that a test searched again, twice as hard and with other potentials, 4 ended with a saddle or a resting form over 0.1 eV lower, and 2 with one that much higher, by up to 23% of the barrier. Binding energies are less sure in proportion. The denser mesh moved 7 of them by 0.03 eV on average (9% of their size, and 0.06 eV at most), and the larger cells moved 10 by 0.04 eV (10%, and 0.14 eV at most).", "doubts": ["Some of these results are doubtful; see the notes after them."], "host": {"name": "NiSi", "structure": "MnP type", "space_group": "Pnma (62)", "r²SCAN lattice constants, Å": [5.113, 3.343, 5.57], "r²SCAN bulk modulus, GPa": 182, "supercell": "96 sites, at least 11.14 Å from their images", "formation energy, eV per atom": {"r²SCAN": -0.47, "PBEsol": -0.59, "RPBE": -0.46, "optB86b-vdW": -0.49}, "r²SCAN mean Bader charges, e": {"Ni": -0.53, "Si": 0.53}, "r²SCAN chemical potentials, in eV from the pure elements'": {"Ni-rich": {"Ni": 0.0, "Si": -0.95}, "Si-rich": {"Ni": -0.95, "Si": 0.0}}}, "values": {"migration barrier, eV": {"r²SCAN": 1.51, "PBEsol": 1.6, "RPBE": 1.4, "optB86b-vdW": 1.49}, "vacancy's formation energy, eV": {"against pure Si": {"r²SCAN": 1.65, "PBEsol": 2.08, "RPBE": 1.49, "optB86b-vdW": 1.74}, "Ni-rich": {"r²SCAN": 0.7, "PBEsol": 0.9, "RPBE": 0.56, "optB86b-vdW": 0.76}, "Si-rich": {"r²SCAN": 1.65, "PBEsol": 2.08, "RPBE": 1.49, "optB86b-vdW": 1.74}}, "activation energy with equilibrium vacancies, eV": {"Ni-rich": {"r²SCAN": 1.85, "PBEsol": 2.16, "RPBE": 1.62, "optB86b-vdW": 1.93}, "Si-rich": {"r²SCAN": 2.79, "PBEsol": 3.34, "RPBE": 2.55, "optB86b-vdW": 2.91}}, "binding energy of the lowest pair, eV": {"r²SCAN": 0.36, "PBEsol": 0.34, "RPBE": 0.34, "optB86b-vdW": 0.32}, "activation energy at a fixed concentration of vacancies, eV": {"r²SCAN": 1.15, "PBEsol": 1.26, "RPBE": 1.06, "optB86b-vdW": 1.17}, "r²SCAN binding energy of a pair 4.6 Å apart, partly with the quicker settings, eV": 0.05, "the path's highest hop that moves the guest": {"in which": "the guest moves 2.23 Å", "its top over the lowest pair, eV": {"r²SCAN": 0.6, "PBEsol": 0.58, "RPBE": 0.51, "optB86b-vdW": 0.57}}, "directions": "That barrier is for travel along [0 1 0] or any equivalent. A vacancy that goes further than 4.8 Å from the guest wasn't tried, and might open more directions at that barrier.", "migration barrier in all three dimensions (an upper bound), eV": {"r²SCAN": 1.77, "PBEsol": 1.88, "RPBE": 1.63, "optB86b-vdW": 1.71}, "agreement": "r²SCAN, PBEsol, RPBE and optB86b-vdW put the migration barrier from 1.40 to 1.60 eV, a spread of 13% of r²SCAN's value."}, "rates": {"about": "Each is log₁₀ of a rate in s⁻¹, as ν exp(−E/kT) with that functional's energy. ν is 4.9 THz, the frequency in a sine-shaped well of the limiting hop's r²SCAN height, length and mass. That leaves out the entropy and the number of equivalent hops, which can add two or more decades, and an error of 0.1 eV is 0.75 decades at 400 °C.", "one pair's passages over the highest saddle": {"100 °C": {"r²SCAN": -7.7, "PBEsol": -9.0, "RPBE": -6.2, "optB86b-vdW": -7.4}, "400 °C": {"r²SCAN": 1.4, "PBEsol": 0.7, "RPBE": 2.2, "optB86b-vdW": 1.5}, "800 °C": {"r²SCAN": 5.6, "PBEsol": 5.2, "RPBE": 6.1, "optB86b-vdW": 5.7}}}, "the lowest form, in r²SCAN": {"form": "The guest is on a site of Si, 0.22 Å from its centre. Empty site: Si (2.4 Å from the guest).", "guest's nearest atoms' distances, Å": {"Ni": [2.4, 2.46, 2.48, 2.52, 2.52, 2.65], "Si": [2.7, 3.0]}, "guest's Bader charge, e": 0.59, "guest's Bader volume, Å³": 16.9, "guest's moment, μB": 0.0, "relaxation volume, Å³": 3.8, "atoms around the guest (x y z from it, Å)": "Ni 0.83 -1.70 -1.48; Ni 0.69 0.27 2.35; Ni -1.90 0.17 1.59; Ni 0.85 1.96 -1.34; Ni -1.81 -1.63 -0.66; Ni -1.78 1.86 -0.62; Si 1.73 1.84 0.96; Si 2.36 0.12 -1.86; Si -0.08 -3.15 0.02; Si -0.84 -1.49 2.77; Si -2.70 0.14 -1.87; Si -0.89 -1.55 -2.87; Si -0.87 1.85 -2.80; Si -0.16 3.48 0.01; Si -0.90 1.86 2.82; Ni 0.72 0.17 -3.42"}, "the highest saddle, in r²SCAN": {"on a hop in which": "an atom of Si moves 3.25 Å", "that atom's nearest atoms' distances, Å": {"Ni": [2.15, 2.17, 2.18, 2.31], "Si": [2.3, 2.51]}, "guest's nearest atoms' distances, Å": {"Ni": [2.41, 2.47, 2.48, 2.52, 2.52, 2.64], "Si": [2.71, 3.03]}, "guest's Bader charge, e": 0.6, "guest's Bader volume, Å³": 16.8, "guest's moment, μB": 0.0, "relaxation volume, Å³": 8.6, "atoms around the guest (x y z from it, Å)": "Ni 0.84 -1.70 -1.48; Ni 0.67 0.35 2.35; Ni -1.90 0.18 1.58; Ni 0.88 1.94 -1.34; Ni -1.78 -1.65 -0.67; Ni -1.78 1.85 -0.62; Si 1.77 1.83 0.94; Si 2.38 0.10 -1.88; Si -0.05 -3.17 0.01; Si -2.66 0.13 -1.87; Si -0.88 -1.49 2.76; Si -0.87 -1.56 -2.88; Si -0.85 1.84 -2.80; Si -0.15 3.45 0.01"}, "path": {"about": "Energies here are r²SCAN's with the quicker settings, over form A, which is the lowest with the final ones. These hops can be repeated without end, and each round advances the guest by 1.67 Å along [0 1 0] on average.", "forms": {"A": {"energy, eV": 0.0, "form": "The guest is on a site of Si, 0.22 Å from its centre. Empty site: Si (2.4 Å from the guest)."}, "B": {"energy, eV": 0.3, "form": "The guest is on a site of Si, 0.03 Å from its centre. Empty site: Si (4.5 Å from the guest)."}}, "hops": [{"from": "A", "to": "B", "in which": "an atom of Si moves 3.25 Å", "top, eV": 1.5}, {"from": "B", "to": "A", "in which": "an atom of Si moves 3.25 Å", "top, eV": 1.5}, {"from": "A", "to": "A", "in which": "the guest moves 2.23 Å", "top, eV": 0.6}]}, "notes_on_the_results": {"doubts": ["A host atom's hop limits the path, and atoms can take wrong sites well under its top. Cycles with two host atoms on wrong sites weren't tried, so the barrier is an upper bound."]}, "run_times": ["r²SCAN relaxation of the perfect supercell, in our DFT code (96 atoms): 26 s on 16 vCPUs (AMD EPYC).", "r²SCAN single points at the full cutoff, on the fine mesh with a search for lower electronic states, and on the coarse mesh, in our DFT code, 9 runs (95 to 96 atoms): 698 to 1,017 s each on 16 vCPUs (AMD EPYC).", "single points in PBEsol, RPBE, optB86b-vdW, in our DFT code, 4 runs (95 to 96 atoms): 66 to 554 s each on 8 vCPUs (AMD EPYC).", "relaxations of a reference crystal or molecule in each functional, in our DFT code, 8 runs (1 to 8 atoms): 6 to 66 s each on 8 vCPUs (AMD EPYC).", "a search for forms and paths with the learned potential PET-MAD-S 1.6, which only proposes structures (95 atoms): 664 s on 8 vCPUs (Intel Xeon).", "a stretch of the search for the lowest path, which is many r²SCAN relaxations and elastic bands, in our DFT code (95 atoms): 1,453 s on 16 vCPUs (Intel Xeon).", "a search for single sites' forms with the learned potential PET-MAD-S 1.6, which only proposes structures, 2 runs (95 to 96 atoms): 54 to 268 s each on 4 vCPUs (AMD EPYC, Intel Xeon).", "r²SCAN relaxations of one site, in our DFT code, 2 runs (95 to 96 atoms): 65 to 129 s each on 8 vCPUs (AMD EPYC)."]}